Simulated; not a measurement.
{"formula": "NbCoRuAl", "space_group": "F-43m", "property": "optical response and colour of a metal", "method": {"name": "r²SCAN", "program": "dft", "known_error": "In our tests on 21 metals, its reflectance near 633 nm missed the measured one by 4 percentage points in the median, but by 19 to 28 in copper, TiN and AuAl₂, and in an earlier test by 38 in VN."}, "notes": ["The spectrum is that of independent particles, without local fields or spin–orbit coupling. The free electrons' damping isn't calculated, but taken as 0.1 eV. The transitions between bands are smeared by 0.1 eV, and their lifetimes, which would smooth peaks and dips, are left out.", "A reflectance is a flat surface's at normal incidence, and the colour is that of its mirror reflection in daylight. They and ε are means over polarisations. The film is free-standing and has that mean ε, and the sunlight is AM1.5G. The sphere is far smaller than the wavelength, and a value for a range is a mean over photon energy. The dip is the lowest clear local minimum from 390 to 750 nm, and its place is only rough.", "These are the figures of the magnetic order that is given, and can change much with that order. The plasma energy and colour can be far off if the moments are false. Its magnetic order, with its orbitals, has less symmetry than the structure, and so adds to any difference between polarisations. Domains, or warmth, would average that part out.", "The lowest plasmon is taken as the first energy at which ε₁ rises through zero with an ε₂ under 2, or under 5 if that zero is sharp. The strongest peak of energy loss can lie far higher. Over 8 eV ε₁ often grazes zero, so the plasmon can be many eV wide, and another zero could have counted. Its energy hasn't been tested against measurement.", "The remaining notes are on the crystal's structure and ground state.", "r²SCAN puts the magnetic metals Cr, Fe and Co too low in energy beside many of their compounds, so one that has been made can seem unstable, most of all where that element is among its competing phases.", "r²SCAN can give a metal moments that are too large, or that the real one lacks, and can choose the wrong order."], "values": {"unscreened_plasma_energy_of_free_electrons_eV": 2.86, "polarisation_of_plasmon_and_onset": "in the direction in which the crystal conducts best", "lowest_plasmon_eV": 19.22, "interband_onset_eV": null, "reflectance_percent": {"450 nm": 57, "550 nm": 50, "633 nm": 46, "650 nm": 46}, "permittivity_at_633_nm": {"ε1": 17, "ε2": 16}, "dip_in_reflectance": {"wavelength_nm": 630, "reflectance_percent": 46}, "interband_ε2": {"0.5 eV": 32, "0.75 eV": 25, "1 eV": 15, "1.25 eV": 15, "1.5 eV": 21, "2 eV": 15, "3 eV": 29, "5 eV": 11}, "colour_CIELAB": {"L*": 76, "a*": -1, "b*": -7, "C*": 7}, "sunlight_absorbed_by_an_opaque_piece_percent": 49, "daylight_through_a_10_nm_film_percent": 19, "width_of_hyperbolic_range_eV": null, "absorption_of_a_small_sphere_in_water_um2_per_um3": {"400 to 700 nm": 6.0, "700 to 1350 nm": 3.3}, "mean_interband_ε2_from_800_to_2500_nm": 21}, "structure": {"cell": {"a": 6.071}, "sites": [["Nb", "4a", 0, 0, 0], ["Co", "4c", 0.25, 0.25, 0.25], ["Ru", "4d", 0.75, 0.75, 0.75], ["Al", "4b", 0.5, 0.5, 0.5]], "relaxed_in": "r²SCAN", "starting_structure": "a calculated one from the Open Quantum Materials Database"}, "ground_state": {"method": "r²SCAN", "program": "dft", "energy_above_hull_meV_per_atom": 64, "magnetic_order": "antiferromagnetic"}, "notes_on_the_results": {"notes": ["The free electrons' plasma energy is 2.86 eV (3.0 along a, 3.0 along b and 2.6 along c). The plasmon is given for light polarised in the direction in which the crystal conducts best. That polarisation's ε₁ first rises through zero at 0.47 eV, but with an ε₂ of 43 that is too damped to count as a plasmon. The lowest zero that is sharp, or has little loss, is the plasmon at 19.22 eV.", "Up to 8 eV, the mean ε₂ of the transitions between bands has local peaks of 33 at 0.5 eV, 21 at 1.6 eV and 32 at 2.8 eV. For light polarised in the direction in which the crystal conducts best, the ε₂ of the transitions between bands is already over 1 at 0.3 eV, the lowest energy that is looked at, so no onset is given. A clear window, in which it stays under 1 just above the plasmon, is looked for only where the plasmon lies under 5 eV.", "At 633 nm, depending on the polarisation, the reflectance runs from 45 to 47%, a contrast of 2 points.", "Between 0.5 and 5 eV, a small sphere of it in water absorbs with its most prominent peak at 0.97 eV, where its cross-section for each volume is 3.9 μm² per μm³ and ε is 8.3 + 16i for the polarisation that absorbs most. By 5 eV that cross-section has risen further, to 45. The sphere's plasmon needs ε₁ near −3.5 and a small ε₂.", "From 0.38 eV to 0.46 eV, ε₁ is negative for one polarisation and positive for another, and that is the widest of several such stretches. But to count as hyperbolic it has to be larger in size than ε₂ in both, and no such range is 0.05 eV wide. Within that stretch it comes nearest at 0.41 eV, where ε is −6.3 + 46i along a and 5.6 + 34i along c.", "The order of its spins splits polarisations that the structure makes alike, so its contrast between polarisations and any hyperbolic range may owe something to that order, and aren't given as values."]}, "run_times": {"this_property": ["r²SCAN single point with independent-particle optics (8 atoms, 768 k-points, 384-point k-mesh for the optics, 116 bands, k·p interpolation between the k-points, spin-polarised): 4.4 min on 4 vCPUs (Intel Xeon)."]}}